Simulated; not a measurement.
{"formula": "Sr2Cu3SnGe4", "space_group": "P-4m2", "property": "plasma frequency and Fermi velocity", "method": {"name": "r²SCAN", "program": "The DFT code and BoltzTraP2 26.3.1", "known_error": "In our tests on 28 metals, its plasma frequencies missed the measured ones by 13% in the median and were mostly too high, most of all in the magnets Fe and FeSn, at 1.7 and 2.6 times the measured."}, "notes": ["BoltzTraP2 interpolated the bands from 654 irreducible k-points. The sums over the Fermi surface are at 300 K, without spin–orbit coupling. The plasma frequency is Drude's, unscreened. All electrons are taken to have one mean free path λ, which isn't calculated. Correlations that make electrons heavier are left out."], "values": {"plasma_frequency_eV": 4.07, "rms_fermi_velocity_1e5_m_per_s": 6.51, "resistivity_times_mean_free_path_1e-16_ohm_m2": 22.4, "lowest_plasma_frequency_eV": 1.77, "highest_plasma_frequency_eV": 4.83, "resistivity_times_mean_free_path_along_best_axis_1e-16_ohm_m2": 16.5, "resistivity_times_mean_free_path_along_worst_axis_1e-16_ohm_m2": 77.8}, "structure": {"cell": {"a": 4.296, "c": 10.8}, "sites": [["Sr", "2g", 0, 0.5, 0.2646], ["Cu", "1a", 0, 0, 0], ["Cu", "2g", 0, 0.5, 0.6206], ["Sn", "1b", 0.5, 0.5, 0], ["Ge", "1c", 0.5, 0.5, 0.5], ["Ge", "1d", 0, 0, 0.5], ["Ge", "2g", 0, 0.5, 0.8473]], "relaxed_in": "r²SCAN", "starting_structure": "a calculated one from the Alexandria database"}, "ground_state": {"method": "r²SCAN", "program": "dft", "energy_above_hull_meV_per_atom": 67, "magnetic_order": "none"}, "notes_on_the_results": {"notes": ["The plasma frequency is 4.83 eV in the ab plane and 1.77 along c, with a root mean square of 4.07. On their own k-mesh, these sums have 0.30 states per eV and atom at the Fermi level.", "The resistivity times λ is 16.5 × 10⁻¹⁶ Ω m² in the ab plane and 77.8 along c, with a harmonic mean of 22.4."]}, "run_times": {"this_property": ["r²SCAN single point with band energies (10 atoms, 256 k-points, bands at 50 k-points): 39 s on 4 vCPUs (AMD EPYC).", "r²SCAN single point with band energies, 6 runs (10 atoms, 256 k-points): from 11 s (bands at 252 k-points) to 35 s (bands at 320 k-points) on 16 vCPUs (AMD EPYC), summing to 2.4 min.", "BoltzTraP2, band interpolation and Boltzmann transport, 4 runs (10 atoms): from 4 s (4 bands, 50 irreducible k-points) to 7 s (5 bands, 654 irreducible k-points) on 4 vCPUs (AMD EPYC), summing to 20 s.", "Together these used 42 vCPU-minutes."]}}